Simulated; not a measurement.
{"formula": "La8Ru2In", "space_group": "C2/m", "property": "Mössbauer parameters", "of": {"nucleus": "99Ru"}, "method": {"name": "r²SCAN", "program": "dft", "known_error": "These runs use the DFT code's usual PAW data, as the ground state did."}, "notes": ["The parameters are for atoms at rest. Velocities are for the γ ray of 89.4 keV. The coupling is eQVzz, for the excited level's tabulated quadrupole moment Q of +231 mb (Stone, IAEA, INDC(NDS)-0833, 2021).", "The hyperfine field rests on the calculated magnetic order, leaves out its orbital and dipolar parts, which can be as large, and isn't given as a value. In our tests on two oxides, with parallel spins, it was 0.9 and 2.9 times the measured one.", "The isomer shift is against Ru metal, from the density at the nucleus by a straight line that is fitted to the measured shifts of 11 sites. Four of those are complex ions, which we calculated in salts of our own choice. We haven't compared this nucleus's calculated couplings with measured ones.", "Spin–orbit coupling is left out, which can move the gradients at and beside In. In our tests it moved some heavy elements' by next to nothing, and Bi's in Bi₂Se₃ by over half.", "The gradients are those of the magnetic state, whose order, uneven filling of the orbitals or slight distortion can give a site a gradient or an asymmetry that the structure's symmetry forbids."], "caution": "The crystal's structure or ground state is in some doubt; see the notes after the results.", "structure": {"cell": {"a": 8.923, "b": 14.337, "c": 5.588, "beta": 102.29}, "sites": [["La", "4g", 0, 0.2512, 0], ["La", "4i", 0.4016, 0, 0.2086], ["La", "8j", 0.2021, 0.1267, 0.5496], ["Ru", "4h", 0, 0.2853, 0.5], ["In", "2a", 0, 0, 0]], "relaxed_in": "r²SCAN", "starting_structure": "a calculated one from the Alexandria database"}, "values": {"sites": {"Ru": {"isomer_shift_mm_per_s": 0.17, "quadrupole_coupling_mm_per_s": 0.53, "Vzz_1e21_V_per_m2": 6.83, "asymmetry": 0.77, "Vzz_axis": "at 35° to its shortest bond (to La)", "contact_hyperfine_field_T": null}}}, "ground_state": {"method": "r²SCAN", "program": "dft", "energy_above_hull_meV_per_atom": 103, "magnetic_order": "antiferromagnetic", "kind_of_order_is_decided_in_this_method": false}, "notes_on_the_results": {"notes": ["At Ru the calculation gives a contact hyperfine field of size 1.4 T.", "By Löwdin's projections in the DFT code, Ru's d orbitals hold 7.48 electrons, and dxy + dx²−y² − (dxz + dyz)/2 − dz² is 0.00, with z along the axis of Vzz. These counts move charge from anions to cations, so they compare only between sites with like neighbours, and to about 0.03 electron. A positive imbalance makes Vzz more positive, but uneven p orbitals, which aren't counted, often outweigh it.", "The remaining notes are on the crystal's structure and ground state.", "The magnetic order is undecided, since the lowest states are too close to rank with confidence. DFT often gives a metal weak moments that the real one lacks, so this one's may not be real."]}, "run_times": {"this_property": ["r²SCAN single point with electric field gradients (22 atoms, 294 k-points, spin-polarised): 17 min on 16 vCPUs (Intel Xeon).", "r²SCAN single point with electric field gradients on a coarser k-mesh as a check (22 atoms, 144 k-points, spin-polarised): 7.5 min on 16 vCPUs (Intel Xeon).", "r²SCAN single point, 2 runs (22 atoms, 144 k-points, spin-polarised): 5.0 to 7.8 min each on 16 vCPUs (AMD EPYC).", "Together these used 10 vCPU-hours."]}}